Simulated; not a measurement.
{"formula": "AuSb2", "space_group": "P-3m1", "property": "relaxed structure and formation energy", "method": {"name": "r²SCAN+rVV10", "program": "our DFT code"}, "notes": ["A learned potential took the relaxation's first steps, and DFT finished it. No distortion of lower symmetry was looked for, except any that an order of spins or orbitals brings, so the crystal may be unstable against one.", "The values with spin–orbit coupling rest on a further run, with no atom moved. All the others leave it out. In our tests on six compounds, our DFT code and VASP differed by 0.01 eV per atom on average in the coupling's effect on the formation energy.", "The hull is built from a list of measured and predicted phases of these elements, in the same method. Most of those were relaxed by a learned potential and then loosely by DFT, which in a few left the potential's cell as it was.", "In our tests the cohesive energies of 22 transition metals missed by 0.4 eV per atom on average, and a compound carries its elements' errors in proportion.", "The states at the Fermi level are averaged over about 0.1 eV.", "The formation energy is relative to fcc Au and rhombohedral Sb."], "structure": {"cell": {"a": 4.116, "c": 5.006}, "sites": [["Au", "1a", 0, 0, 0], ["Sb", "2d", "1/3", "2/3", 0.2942]], "relaxed_in": "r²SCAN+rVV10", "before_relaxation": {"source": "a calculated one from the Alexandria database", "space_group": "P-3m1", "cell": {"a": 4.177, "c": 5.067}, "sites": [["Au", "1a", 0, 0, 0], ["Sb", "2d", "1/3", "2/3", 0.2916]]}}, "values": {"formation_energy_eV_per_atom": -0.022, "energy_above_hull_meV_per_atom": 33, "cohesive_energy_eV_per_atom": 3.16, "band_gap_eV": 0.0, "states_at_fermi_level_per_eV_per_atom": 0.5, "unenhanced_sommerfeld_coefficient_mJ_per_K2_per_mol_of_atoms": 1.19, "density_g_per_cm3": 9.96, "volume_Å3_per_atom": 24.48, "magnetic_order": "none", "formation_energy_with_spin_orbit_eV_per_atom": -0.036, "band_gap_with_spin_orbit_eV": 0.0, "states_at_fermi_level_with_spin_orbit_per_eV_per_atom": 0.47, "dimensions_of_bonding": 3, "is_polar": false, "nearest_neighbours_Å": {"Au–Sb": 2.8}, "neighbours": {"Au": "6 Sb at 2.80 Å [octahedron, angles 85 to 95°]", "Sb": "3 Au at 2.80 Å and 3 Sb at 3.14 Å"}, "lowest_mixture_of_other_formulas": [{"formula": "Au2Sb3", "space_group": "R-3m", "share_of_atoms": 0.833, "formation_energy_eV_per_atom": -0.008, "structure_is_from": "Alexandria"}, {"formula": "Sb", "share_of_atoms": 0.167}], "energy_above_that_mixture_meV_per_atom": -15}, "measured": ["Measured on AuSb2 (C2): band gap 0 eV (a metal, no gap).", "Measured on AuSb2 (Pa-3): band gap 0 eV (a metal, no gap).", "Measured on AuSb2 (cubic, Pa-3): density 9.98 g/cm³.", "Measured on AuSb2 (aurostibite, Pa-3): density 9.98 g/cm³ (synthetic).", "Measured on AuSb2 (Pa-3): formation enthalpy -19.5 kJ/mol (298 K).", "Measured on AuSb2 (Pa-3): formation enthalpy -19.46 kJ/mol (298 K).", "Measured on Sb2Au (Fm-3m): volume 24.57 Å³/atom (diffraction)."], "notes_on_the_results": {"notes": ["The crystal lies 33 meV per atom above another structure of this formula, a measured one (COD 9016730) in space group Pa-3. That structure has a formation energy of −0.055 eV per atom and 25.2 Å³ per atom, and is listed with 12 atoms in its primitive cell. On its own mesh of k-points, that structure's gap is zero in r²SCAN+rVV10.", "No lower state came from starting with parallel spins."], "on_the_method": {"known_error": "On compounds with a large volume per atom in our tests, it missed measured formation enthalpies by 0.06 eV per atom and volumes by 1.7% on average. Its competing phases and elements may have used any of our builds. Put on one zero, their energies agreed within 0.13 meV per atom in nine of ten, but about one magnetic run in fifty ended in another state."}}, "run_times": {"relaxation_and_ground_state": ["The learned potential PET-MAD, first guess at the structure, which DFT may not use (3 atoms): 13 s on 4 vCPUs (AMD EPYC).", "Our DFT code, r²SCAN+rVV10 single point, 4 runs (3 atoms): from 7 s (525 k-points, light settings) to 11 s (525 k-points, spin-polarised, light settings) on 4 vCPUs (Intel Xeon), summing to 38 s.", "Our DFT code, r²SCAN+rVV10 relaxation (3 atoms, 486 k-points, 6 steps): 15 s on 4 vCPUs (Intel Xeon).", "Our DFT code, r²SCAN+rVV10 relaxation (3 atoms, 3,328 k-points, 6 steps): 10 s on 16 vCPUs (AMD EPYC).", "Our DFT code, r²SCAN+rVV10 single point with band energies (3 atoms, 800 k-points, bands at 330 k-points): 20 s on 4 vCPUs (Intel Xeon).", "Our DFT code, r²SCAN+rVV10 single point with density of states (3 atoms, 2,304 k-points): 22 s on 4 vCPUs (Intel Xeon).", "Our DFT code, r²SCAN+rVV10+SOC single point with density of states (3 atoms, 2,304 k-points): 29 s on 16 vCPUs (Intel Xeon).", "Together these used 18 vCPU-minutes."]}}